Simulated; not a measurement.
{"formula": "Tl2CoMnCl6", "space_group": "P-1", "property": "relaxed structure and formation energy", "method": {"name": "r²SCAN+U (U = 2.3 eV on Co and 1.7 eV on Mn)", "program": "our DFT code", "known_error": "On oxides and halides with a U in our tests, it missed measured formation enthalpies by 0.03 eV per atom and volumes by 1% on average. Its competing phases and elements may have used any of our builds. Put on one zero, their energies agreed within 0.13 meV per atom in nine of ten, but about one magnetic run in fifty ended in another state."}, "notes": ["The values with spin–orbit coupling rest on a further run, with no atom moved and the spins started along c. All the others leave it out. In our tests on six compounds, our DFT code and VASP differed by 0.01 eV per atom on average in the coupling's effect on the formation energy.", "The hull is built from a list of measured and predicted phases of these elements, in the same method. Most of those were relaxed by a learned potential and then loosely by DFT, which in a few left the potential's cell as it was.", "The energies of the metals with a U, and of O₂, F₂ and Cl₂, each have a shift that is fitted to measured formation enthalpies.", "A label such as Cl1 counts that element's sites, in the structure's order.", "The formation energy is relative to hcp Tl, Co's fitted energy, Mn's fitted energy and Cl₂'s fitted energy.", "Our list of phases has no other structure of this formula, so none was compared.", "In our tests on five chlorides and bromides, the gap in r²SCAN with a U was up to 1.5 eV too narrow.", "r²SCAN+U can choose the wrong magnetic order, or give one to a crystal that really has none."], "caution": "Some of these results are doubtful; see the notes after them.", "structure": {"cell": {"a": 6.964, "b": 6.993, "c": 7.003, "alpha": 119.92, "beta": 119.38, "gamma": 90.03}, "sites": [["Tl", "2i", 0.2499, 0.7481, 0.5], ["Co", "1a", 0, 0, 0], ["Mn", "1e", 0.5, 0.5, 0], ["Cl", "2i", 0.2103, 0.269, 0.9865], ["Cl", "2i", 0.2479, 0.2617, 0.4933], ["Cl", "2i", 0.2822, 0.7891, 0.0149]], "relaxed_in": "r²SCAN+U (U = 2.3 eV on Co and 1.7 eV on Mn)", "before_relaxation": {"source": "a calculated one from the Alexandria database", "space_group": "P-1", "cell": {"a": 6.967, "b": 6.989, "c": 6.996, "alpha": 119.94, "beta": 119.54, "gamma": 90.04}, "sites": [["Tl", "2i", 0.2497, 0.7497, 0.5006], ["Co", "1a", 0, 0, 0], ["Mn", "1e", 0.5, 0.5, 0], ["Cl", "2i", 0.2209, 0.2636, 0.9899], ["Cl", "2i", 0.2503, 0.2572, 0.4953], ["Cl", "2i", 0.2723, 0.7771, 0.0085]]}}, "values": {"formation_energy_eV_per_atom": -1.289, "energy_above_hull_meV_per_atom": 16, "band_gap_eV": 3.03, "gap_is_direct": false, "least_direct_gap_eV": 3.08, "density_g_per_cm3": 5.01, "volume_Å3_per_atom": 24.36, "magnetic_order": "ferrimagnetic", "kind_of_order_is_decided_in_this_method": true, "net_moment_μB_per_formula_unit": 2.0, "formation_energy_with_spin_orbit_eV_per_atom": -1.25, "band_gap_with_spin_orbit_eV": 3.02, "dimensions_of_bonding": 3, "is_polar": false, "nearest_neighbours_Å": {"Co–Cl": 2.45, "Mn–Cl": 2.52, "Tl–Cl": 3.28}, "neighbours": {"Tl": "12 Cl at 3.28 to 3.77 Å [TlCl₁₂ cuboctahedron]", "Co": "6 Cl (4 at 2.45 and 2 at 2.47 Å) [CoCl₆ octahedron]", "Mn": "6 Cl (4 at 2.52 and 2 at 2.54 Å) [MnCl₆ octahedron]", "Cl1": "1 Co at 2.45 Å, 1 Mn at 2.52 Å (Co–Cl–Mn 166°) and 4 Tl at 3.28 to 3.77 Å", "Cl2": "1 Co at 2.47 Å, 1 Mn at 2.54 Å (Co–Cl–Mn 175°) and 4 Tl at 3.38 to 3.62 Å", "Cl3": "1 Co at 2.45 Å, 1 Mn at 2.52 Å (Co–Cl–Mn 167°) and 4 Tl at 3.28 to 3.77 Å"}, "lowest_mixture_of_other_formulas": [{"formula": "TlCoCl3", "space_group": "Pbca", "share_of_atoms": 0.5, "formation_energy_eV_per_atom": -1.126, "structure_is_from": "the Materials Project"}, {"formula": "TlMnCl3", "space_group": "Pnma", "share_of_atoms": 0.5, "formation_energy_eV_per_atom": -1.484, "structure_is_from": "the Materials Project"}], "energy_above_that_mixture_meV_per_atom": 16}, "notes_on_the_results": {"notes": ["DFT reaches this structure both by itself and after a learned potential has taken the relaxation's first steps. No distortion of lower symmetry was looked for, except any that an order of spins or orbitals brings, so the crystal may be unstable against one.", "Through its 12 Cl, Tl shares faces with 6 Tl, 4 Co and 4 Mn, and corners with 12 Tl. Through its 6 Cl, Co shares faces with 8 Tl, and corners with 6 Mn. Through its 6 Cl, Mn shares faces with 8 Tl, and corners with 6 Co.", "Occupations of the d shells' natural orbitals, out of 1 for each spin, with U = 2.3 eV on Co and 1.7 eV on Mn: Co, majority 1.00 × 3, 0.99 × 2 and minority 1.00, 0.99, 0.14, 0.13, 0.04; Mn, majority 1.00 × 3, 0.99 × 2 and minority 0.10 × 2, 0.03 × 3.", "The electrons with a U may settle in several states, and this is the lowest that a search found in this cell.", "The band gap is indirect, from a point near k = (0.38, 0.39, −0.53) to Γ. Both edges of the gap belong to the majority spin. The least direct gap within one spin lies at a point near k = (0.3, 0.16, −0.36). Here k is in the reciprocal axes of the conventional cell."]}, "run_times": {"relaxation_and_ground_state": ["The learned potential PET-OMat, first guess at the structure, which DFT may not use (10 atoms): 13 s on 4 vCPUs (AMD EPYC).", "Our DFT code, r²SCAN+U single point, 12 runs (10 atoms, spin-polarised): from 14 s (3×3×3 k-mesh, light settings) to 55 s (48 k-points) on 4 vCPUs (Intel Xeon), summing to 6.8 min.", "Our DFT code, r²SCAN+U single point, 10 runs (20 atoms, 24 k-points, spin-polarised, light settings): 7 to 26 s each on 16 vCPUs (Intel Xeon), summing to 2.9 min.", "Our DFT code, r²SCAN+U search for the lowest filling of the orbitals, 3 runs (10 atoms, 12 k-points, spin-polarised, light settings): 22 s to 3.7 min each on 4 vCPUs (Intel Xeon), summing to 7.2 min.", "Our DFT code, r²SCAN+U relaxation, 5 runs (10 atoms, spin-polarised): from 10 s (3×3×3 k-mesh, 4 steps) to 45 s (48 k-points, 7 steps) on 16 vCPUs (Intel Xeon), summing to 2.6 min.", "Our DFT code, r²SCAN+U single point with band energies, 3 runs (10 atoms, 210 k-points, spin-polarised): from 27 s (bands at 91 k-points) to 55 s (bands at 114 k-points) on 16 vCPUs (Intel Xeon), summing to 1.9 min.", "Our DFT code, r²SCAN+U single point with band energies (10 atoms, 3×3×3 k-mesh, bands at 20 k-points, spin-polarised): 26 s on 4 vCPUs (Intel Xeon).", "Our DFT code, r²SCAN+U+SOC single point with band energies (10 atoms, 3×3×3 k-mesh, bands at 20 k-points): 30 s on 16 vCPUs (Intel Xeon).", "Together these used 3.1 vCPU-hours."]}}